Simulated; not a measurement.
{"formula": "AgIn17Ga11", "space_group": "Cm", "property": "orbital make-up of the electronic states", "method": {"name": "r²SCAN, with Löwdin's projections of the states", "program": "our DFT code", "known_error": "In our tests on 61 crystals, our DFT code and VASP agreed within 0.05 eV on a centre and 1 point on a share nine times in ten, but another choice of orbitals often changes a share by 10 to 60% of itself, and typically moves a centre by 0.1 eV, or by 0.3 for an early metal's d and 0.7 for a metal's p."}, "notes": ["Our DFT code projects the states on free atoms' orbitals, made orthogonal by Löwdin's method, and our own script averages over energy, so counts and shares are approximate.", "A shell's centre is the mean energy of the middle 80% of its filled states, over all its element's atoms, and its marks are the means around their 10% and 90% points. Its count includes its share of the bonds, so a formally empty shell has one too.", "Energies are from the Fermi level, and states are counted down to −12 eV, or −17 for In 5s, In 5p, Ga 4s and Ga 4p. A shell may have gaps between its marks, so its centre is a mean and needn't be a level. Weight in a distant band can pull a mark far out, and the centre too.", "Densities of states are of both spins, and are converged to about 5%, except beside narrow peaks and in dips. Those at the Fermi level are averaged over about 0.1 eV, so beside a steep edge they take in its tail.", "The rest of the states lies in shells that aren't named, such as most elements' outer s, or in no orbital, as between the atoms. Most metals' empty p shells aren't projected on, so their neighbours' counts and shares take in part of that weight.", "These states are calculated without spin–orbit coupling, which would split In 5p."], "caution": "The crystal's structure or ground state is in some doubt; see the notes after the results.", "values": {"filled_shells": {"Ag 4d": {"electrons_per_atom": 9.7, "centre_eV": -5.5, "lower_mark_eV": -6.1, "upper_mark_eV": -4.3}, "In 5s": {"electrons_per_atom": 1.2, "centre_eV": -4.67, "lower_mark_eV": -8.6, "upper_mark_eV": -1.1}, "In 5p": {"electrons_per_atom": 1.7, "centre_eV": -3.68, "lower_mark_eV": -8.4, "upper_mark_eV": -0.6}, "Ga 4s": {"electrons_per_atom": 1.2, "centre_eV": -5.7, "lower_mark_eV": -9.5, "upper_mark_eV": -1.5}, "Ga 4p": {"electrons_per_atom": 2.0, "centre_eV": -3.66, "lower_mark_eV": -8.1, "upper_mark_eV": -0.6}}, "states_at_the_fermi_level_per_eV_per_atom": 0.36, "mean_states_per_eV_per_atom_in_ranges_from_the_fermi_level": {"−1.5 to 0 eV": 0.41, "−0.3 to 0 eV": 0.39, "0 to 0.3 eV": 0.38, "0 to 1.5 eV": 0.4}, "shares_at_the_fermi_level_percent": {"In 5p": 42, "Ga 4p": 28, "In 5s": 18, "Ga 4s": 9, "Ag 4d": 1, "the rest": 3}, "states_at_the_fermi_level_per_eV_per_atom_of_its_element": {"Ag 4d": 0.056, "In 5s": 0.11, "In 5p": 0.25, "Ga 4s": 0.083, "Ga 4p": 0.26}}, "structure": {"cell": {"a": 11.237, "b": 14.037, "c": 9.493, "beta": 115.61}, "sites": [["Ag", "2a", -0.0126, 0, -0.0193], ["In", "2a", -0.0842, 0, 0.4809], ["In", "2a", 0.3812, 0, 0.6465], ["In", "2a", 0.4718, 0, 0.3987], ["In", "2a", 0.6331, 0, 0.2103], ["In", "2a", 0.6902, 0, 0.9164], ["In", "4b", 0.128, 0.1139, 0.8428], ["In", "4b", 0.2054, 0.1166, 0.2197], ["In", "4b", 0.1437, 0.1362, 0.5154], ["In", "4b", 0.3595, 0.3098, 0.8726], ["In", "4b", 0.36, 0.2784, 0.5111], ["In", "4b", 0.4858, 0.1945, 0.2337], ["Ga", "2a", 0.7701, 0, 0.6555], ["Ga", "4b", 0.0507, 0.3124, 0.8106], ["Ga", "4b", 0.1205, 0.338, 0.5811], ["Ga", "4b", 0.2024, 0.3099, 0.1185], ["Ga", "4b", 0.4291, 0.4018, 0.2009], ["Ga", "4b", 0.403, 0.098, 0.9317]], "relaxed_in": "r²SCAN", "starting_structure": "a calculated one from the Alexandria database"}, "ground_state": {"method": "r²SCAN", "program": "our DFT code", "energy_above_hull_meV_per_atom": 65, "magnetic_order": "none"}, "notes_on_the_results": {"notes": ["Within 1.5 eV of the Fermi level the density of states, per eV and atom and averaged over about 0.1 eV, is highest (0.44) at −0.70 eV. Within 1.5 eV of the Fermi level it is lowest (0.36) at the Fermi level.", "The remaining notes are on the crystal's structure and ground state.", "The crystal's relaxation moved far from the starting structure."]}, "run_times": {"this_property": ["Our DFT code, r²SCAN single point with density of states (29 atoms, 100 k-points, 8×8×8 k-mesh for the density of states): 7.8 min on 16 vCPUs (Intel Xeon)."]}}